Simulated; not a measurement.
{"material": "HfO2 with Lu on 12.5% of the cation sites and Nb on 12.5% of the cation sites, stress-free", "series": ["Fluorite oxides with 4 Lu on cation sites and 4 Nb on cation sites, in a cell of 32 formula units, stress-free: the host changes", "HfO2 with 4 X on cation sites and 4 Nb on cation sites, in a cell of 32 formula units, stress-free: the element X changes", "HfO2 with n Lu on cation sites and n Nb on cation sites, in a cell of 32 formula units, stress-free: the number n changes"], "method": "Plane-wave PAW DFT in our DFT code, with static nuclei, in a neutral periodic cell of 32 formula units, Hf24Lu4Nb4O64. Structures were searched with the learned potential PET-MAD, which also proposed the steps, and relaxed on r²SCAN+rVV10's forces at the k-point (¼, ¼, ¼). Values in r²SCAN, PBEsol and LDA are each relaxed again in that functional, on its own lattice, and HSE06's are single points on the r²SCAN+rVV10 structures. Energies, gaps and charges are taken on four k-points that include Γ, after a search for lower electronic states, which also tries spin in the main method, and in the others if the gap is narrow. A gap is between the last filled and the first empty level there, a defect's included. The smooth cutoff is centred at 570 eV, or 510 eV in HSE06. The cell's edges are free and its angles held. The polar phase's long axis is a, its polar and spacer layers alternate along b, and its polar axis is c. Space groups are those of the pure oxides. The starting state was tested for a plateau by relaxing its atoms further, towards 0.001 eV/Å, and then its cell if they moved, and any fall of over 0.5 meV per formula unit was kept. The reversed states and any minimum on a route weren't tested so. The cations are in one fixed quasi-random arrangement. Coordinations are Hoppe's effective ones, with their weighted bond lengths. The dopants' and vacancies' sites aren't searched again in the reversed state, so it can differ in energy. Uniform reversal is a climbing elastic band on which the rows of anions along c are held in step, as is the ions' net shift along a and b. The atoms are otherwise free. A barrier is its top over the starting state. That top wasn't tested for a second unstable direction, so a lower way may lie beside it. The polarisation is half the charge that a reversal moves along c, by Berry phases. Those phases, and the images' and the reversed state's energies, are at (¼, ¼, ¼). The steepest slope is the field along c at which the band's own path would run downhill throughout. Nothing is relaxed in a field, so it only estimates the intrinsic coercive field. Real films switch by nuclei and moving walls, at lower fields. The free path holds no atoms, and its barrier depends on the cell's size. It was searched with PET-MAD, on which its way between the saddles rests. The other methods have only the saddle that is highest in the main one.", "known_errors": ["The checks against measurements give mean differences, for r²SCAN+rVV10 unless another method is named. Our marks were set beforehand. A value's is in brackets, and changes between compositions or stresses have to be within 50% of their size, with 80% going the right way.", "The polarisation by the tetragonal route, against spontaneous ones inferred from Y-doped HfO2 films: 12% off on 3 values (mark 20%). This met our marks.", "That polarisation, against √3 times the remanent one of (111) HfO2 films with Ce, Y or Zr: 2.1 times as large on 5 values (mark 20%); the changes are 46% off; 2 of 2 go the right way. This missed our marks. A remanent value counts only the part of a film that is polar and switches.", "The steepest slope of a uniform reversal's energy against its polarisation, on the route where it's least, against the coercive fields along c of (111) HfO2 films with Ce, Y or Zr: 7.7 times as large on 5 values (mark 50%). This missed our marks. Films switch by nuclei and moving walls.", "Barriers have no measured values. Other dopants weren't checked, nor the effects of vacancies or strain.", "VASP's r²SCAN+rVV10 differs by 4% on 22 barriers (of 74 meV per formula unit on average).", "In undoped crystals, on 24 barriers (of 106 meV per formula unit on average), the differences from the RPA are 5% for r²SCAN+rVV10, 7% for r²SCAN, 5% for PBEsol, 9% for LDA and 12% for HSE06.", "The free path is searched twice, the second time harder, and the lower sound one is kept. ", "Our DFT code warns that the Berry phases' mesh is coarse, but 2×2×4 k-points changed 15 polarisations by 0.3% at most.", "Another quasi-random arrangement of the dopants changed 48 uniform barriers by 11% on average, and 37 meV per formula unit at most."], "starting_state": {"r²SCAN+rVV10": {"a_b_c_A": [5.239, 5.024, 5.055], "volume_per_cation_site_A3": 33.26, "by_element": {"Lu": {"coordination": 6.7, "bond_A": 2.222, "bader_charge_e": 2.22}, "Hf": {"coordination": 6.7, "bond_A": 2.131, "bader_charge_e": 2.73}, "Nb": {"coordination": 6.4, "bond_A": 2.039, "bader_charge_e": 2.88}, "O": {"coordination": 3.3, "bond_A": 2.123, "bader_charge_e": -1.34}}, "mean_anion_shifts_from_fluorite_A": {"tetragonal_along_a": 0.355, "polar_along_c": 0.288, "antipolar_along_c": 0.284}}, "gap_eV": {"r²SCAN+rVV10": 3.34, "HSE06": 4.51}}, "uniform_reversal": {"by the tetragonal structure": {"motion": "The threefold oxygens go back through their fluorite sites, and the same layers end polar.", "barrier_meV_per_formula_unit": {"r²SCAN+rVV10": 61.0, "r²SCAN": 57.4, "PBEsol": 58.6, "LDA": 61.1, "HSE06": 52.0}, "polarisation_uC_per_cm2": {"r²SCAN+rVV10": 54.6, "r²SCAN": 52.2, "PBEsol": 54.9, "LDA": 57.6}, "steepest_slope_as_a_field_there_and_back_MV_per_cm": {"r²SCAN+rVV10": [13.4, 15.2], "r²SCAN": [12.3, 13.7], "PBEsol": [13.1, 14.8], "LDA": [14.5, 15.7]}, "reversed_state's_energy_meV_per_formula_unit": {"r²SCAN+rVV10": -2.0, "r²SCAN": -2.0, "PBEsol": -1.7, "LDA": -1.6}, "r²SCAN+rVV10": {"band": "It began as a straight one by the undistorted tetragonal structure, since a band by way of the relaxed tetragonal minimum was higher.", "anions'_mean_travel_against_the_cations_A": 0.576, "effective_charge_of_an_anion_over_that_travel_e": -1.97, "images": {"charge_switched_uC_per_cm2": [0.0, 7.3, 14.6, 23.4, 34.7, 43.0, 55.2, 66.9, 75.9, 87.0, 95.0, 102.0, 109.3], "energy_meV_per_formula_unit": [0.0, 7.8, 26.3, 48.2, 58.0, 54.3, 49.0, 56.3, 61.0, 49.3, 25.8, 6.2, -2.0], "largest_force_left_eV_per_A": 0.03}}, "top": {"r²SCAN+rVV10": {"a_b_c_A": [5.222, 5.066, 5.058], "volume_per_cation_site_A3": 33.46, "by_element": {"Lu": {"coordination": 6.8, "bond_A": 2.24, "bader_charge_e": 2.23}, "Hf": {"coordination": 6.4, "bond_A": 2.125, "bader_charge_e": 2.74}, "Nb": {"coordination": 5.0, "bond_A": 1.972, "bader_charge_e": 2.87}, "O": {"coordination": 3.1, "bond_A": 2.112, "bader_charge_e": -1.34}}, "mean_anion_shifts_from_fluorite_A": {"tetragonal_along_a": 0.299, "polar_along_c": -0.102, "antipolar_along_c": -0.078}}, "gap_eV": {"r²SCAN+rVV10": 3.49, "HSE06": 4.72}}}, "with the layers changing roles": {"motion": "The spacer layers turn polar as the polar ones turn into spacers. Halfway is the Pbcn structure, or the tetragonal one where the antipolar shift vanishes.", "barrier_meV_per_formula_unit": {"r²SCAN+rVV10": 74.9, "r²SCAN": 47.2, "PBEsol": 72.4, "LDA": 117.4, "HSE06": 31.0}, "HSE06_along_the_band": {"about": "The r²SCAN+rVV10 top is image 4, where the start is 0. HSE06 was run on each inner image whose r²SCAN+rVV10 energy over the start is positive and exceeds 80% of HSE06's at that top, and its highest counts as its top. Its own path wasn't relaxed.", "energy_by_image_meV_per_formula_unit": {"2": 20.3, "3": 31.0, "4": 26.3, "5": 2.2, "6": -18.3, "7": -2.4, "8": 19.1, "9": 25.8, "10": 17.9}}, "another_way": "In r²SCAN+rVV10 this band keeps an antipolar shift halfway, as the Pbcn structure does. A second band to the same state, begun by the tetragonal structure, has a barrier of 59.2 meV per formula unit. So this route's other values aren't for the lowest way to that state.", "polarisation_uC_per_cm2": {"r²SCAN+rVV10": 54.0, "r²SCAN": 51.5, "PBEsol": 54.3, "LDA": 57.1}, "steepest_slope_as_a_field_there_and_back_MV_per_cm": {"r²SCAN+rVV10": [13.5, 13.3], "r²SCAN": [12.4, 19.4], "PBEsol": [12.8, 14.0], "LDA": [14.1, 17.9]}, "reversed_state's_energy_meV_per_formula_unit": {"r²SCAN+rVV10": -3.7, "r²SCAN": -4.0, "PBEsol": -3.4, "LDA": -3.1}, "antipolar_shift_near_halfway_A": {"r²SCAN+rVV10": 0.39, "r²SCAN": 0.4, "PBEsol": 0.39, "LDA": 0.31}, "r²SCAN+rVV10": {"anions'_mean_travel_against_the_cations_A": 0.573, "effective_charge_of_an_anion_over_that_travel_e": -1.96, "images": {"charge_switched_uC_per_cm2": [0.0, 10.0, 21.1, 31.4, 40.5, 48.7, 53.0, 58.5, 67.1, 75.9, 86.4, 97.8, 108.0], "energy_meV_per_formula_unit": [0.0, 12.6, 42.4, 66.5, 75.1, 65.2, 54.9, 61.8, 68.8, 62.4, 40.8, 9.9, -3.7], "largest_force_left_eV_per_A": 0.05}}, "top": {"r²SCAN+rVV10": {"a_b_c_A": [5.523, 5.0, 5.127], "volume_per_cation_site_A3": 35.4, "by_element": {"Lu": {"coordination": 5.9, "bond_A": 2.192, "bader_charge_e": 2.23}, "Hf": {"coordination": 5.8, "bond_A": 2.086, "bader_charge_e": 2.73}, "Nb": {"coordination": 5.4, "bond_A": 1.973, "bader_charge_e": 2.89}, "O": {"coordination": 2.8, "bond_A": 2.077, "bader_charge_e": -1.34}}, "mean_anion_shifts_from_fluorite_A": {"tetragonal_along_a": 0.486, "polar_along_c": 0.081, "antipolar_along_c": 0.312}}, "gap_eV": {"r²SCAN+rVV10": 3.85, "HSE06": 5.03}}}, "across the cation planes": {"motion": "The threefold oxygens go on through a plane of cations, by the Pbcm structure. That moves charge the opposite way to the other two routes.", "barrier_meV_per_formula_unit": {"r²SCAN+rVV10": 148.4, "r²SCAN": 160.0, "PBEsol": 150.3, "LDA": 149.6, "HSE06": 174.9}, "polarisation_uC_per_cm2": {"r²SCAN+rVV10": 67.1, "r²SCAN": 68.8, "PBEsol": 67.0, "LDA": 66.5}, "steepest_slope_as_a_field_there_and_back_MV_per_cm": {"r²SCAN+rVV10": [16.8, 17.2], "r²SCAN": [17.7, 18.0], "PBEsol": [17.5, 18.0], "LDA": [17.9, 18.6]}, "reversed_state's_energy_meV_per_formula_unit": {"r²SCAN+rVV10": 0.3, "r²SCAN": 0.4, "PBEsol": 0.4, "LDA": 0.3}, "r²SCAN+rVV10": {"anions'_mean_travel_against_the_cations_A": 0.687, "effective_charge_of_an_anion_over_that_travel_e": -2.03, "images": {"charge_switched_uC_per_cm2": [0.0, 8.1, 18.9, 32.6, 48.8, 67.0, 84.8, 100.9, 114.7, 125.9, 134.2], "energy_meV_per_formula_unit": [0.0, 9.4, 40.6, 88.0, 131.6, 148.2, 132.7, 91.5, 43.3, 10.2, 0.3], "largest_force_left_eV_per_A": 0.05}}, "top": {"r²SCAN+rVV10": {"a_b_c_A": [5.258, 4.972, 4.983], "volume_per_cation_site_A3": 32.57, "by_element": {"Lu": {"coordination": 6.5, "bond_A": 2.23, "bader_charge_e": 2.21}, "Hf": {"coordination": 6.2, "bond_A": 2.116, "bader_charge_e": 2.72}, "Nb": {"coordination": 5.8, "bond_A": 2.009, "bader_charge_e": 2.85}, "O": {"coordination": 3.0, "bond_A": 2.096, "bader_charge_e": -1.34}}, "mean_anion_shifts_from_fluorite_A": {"tetragonal_along_a": 0.367, "polar_along_c": 0.622, "antipolar_along_c": 0.621}}, "gap_eV": {"r²SCAN+rVV10": 3.41, "HSE06": 4.53}}}}, "easiest_uniform_route": {"r²SCAN+rVV10": "with the layers changing roles or by the tetragonal structure (within 2 meV)", "r²SCAN": "with the layers changing roles", "note": "r²SCAN+rVV10 counts the second band with the layers changing roles. The other methods have only the first bands."}, "lowest_free_path_found": {"search": "PET-MAD relaxed 14 paths, towards 3 reversed states. The one that was kept, by its r²SCAN+rVV10 top, began as the route by the tetragonal structure, taken as a moving front. It has 3 high summits in PET-MAD, of which r²SCAN+rVV10 refined 1. No path began from the second, lower band with the layers changing roles, which might have led to a lower one.", "barrier_meV_per_formula_unit": {"r²SCAN+rVV10": 48.7, "r²SCAN": 44.5, "PBEsol": 46.8, "LDA": 49.6}, "r²SCAN+rVV10": {"barrier_eV_per_cell": 1.56, "barrier_over_the_lowest_uniform_one": 0.82, "rows_of_oxygen_at_the_top": {"under a fifth of the way": 0, "on their way": 7, "over four fifths of the way": 1}}, "top": {"r²SCAN+rVV10": {"a_b_c_A": [5.223, 5.064, 5.067], "volume_per_cation_site_A3": 33.51, "by_element": {"Lu": {"coordination": 7.0, "bond_A": 2.251, "bader_charge_e": 2.23}, "Hf": {"coordination": 6.5, "bond_A": 2.128, "bader_charge_e": 2.74}, "Nb": {"coordination": 5.0, "bond_A": 1.962, "bader_charge_e": 2.86}, "O": {"coordination": 3.1, "bond_A": 2.113, "bader_charge_e": -1.34}}, "mean_anion_shifts_from_fluorite_A": {"tetragonal_along_a": 0.298, "polar_along_c": -0.08, "antipolar_along_c": -0.077}}, "gap_eV": {"r²SCAN+rVV10": 3.48, "HSE06": 4.7}}}, "changes": {"from": "HfO2, stress-free", "the barrier to uniform reversal by the tetragonal structure, in meV per formula unit": {"r²SCAN+rVV10": -24.6, "r²SCAN": -27.2, "PBEsol": -21.2, "LDA": -17.8, "HSE06": -28.2, "methods_agree_on_the_sign": "yes"}, "the barrier to uniform reversal with the layers changing roles, in meV per formula unit": {"r²SCAN+rVV10": -17.9, "r²SCAN": -18.3, "PBEsol": -17.9, "LDA": -17.2, "HSE06": -21.0, "methods_agree_on_the_sign": "yes"}, "the barrier to uniform reversal across the cation planes, in meV per formula unit": {"r²SCAN+rVV10": -19.3, "r²SCAN": -22.0, "PBEsol": -20.2, "LDA": -16.6, "HSE06": -25.2, "methods_agree_on_the_sign": "yes"}, "the barrier on the lowest free path found, in meV per formula unit": {"methods_agree_on_the_sign": "yes", "note": "The two paths lead to different reversed states, by different routes, which the methods can rank differently."}, "the polarisation that reverses by the tetragonal structure, in μC/cm²": {"r²SCAN+rVV10": 0.7, "r²SCAN": 0.0, "PBEsol": 0.5, "LDA": 0.7, "methods_agree_on_the_sign": "too close to tell"}, "the polarisation that reverses across the cation planes, in μC/cm²": {"r²SCAN+rVV10": -1.1, "r²SCAN": -0.5, "PBEsol": -0.7, "LDA": -0.9, "methods_agree_on_the_sign": "yes"}}, "r²SCAN+rVV10_structure_at_the_top_by_the_tetragonal_structure": {"cell_A": [[10.444, 0.0, 0.0], [0.0, 10.133, 0.0], [0.0, 0.0, 10.117]], "fractional_positions": {"Lu": "0.9949 0.9990 0.0260; 0.5010 0.2477 0.2720; 0.5021 0.5018 0.5262; 0.7488 0.7529 0.0192", "Hf": "0.9917 0.0038 0.5241; 0.0002 0.2448 0.2752; 0.0114 0.2459 0.7785; 0.9976 0.4965 0.0278; 0.9992 0.5052 0.5244; 0.0026 0.7541 0.2731; 0.0112 0.7442 0.7786; 0.2576 0.9999 0.2714; 0.2527 0.0036 0.7770; 0.2424 0.2408 0.0290; 0.2445 0.2452 0.5270; 0.2595 0.5001 0.7772; 0.2462 0.7421 0.0306; 0.2399 0.7562 0.5247; 0.4990 0.0043 0.0236; 0.4949 0.0018 0.5221; 0.5008 0.2475 0.7707; 0.4968 0.5021 0.0261; 0.5066 0.7533 0.2744; 0.7559 0.0027 0.2733; 0.7597 0.0057 0.7798; 0.7430 0.2463 0.0287; 0.7408 0.2388 0.5293; 0.7451 0.7528 0.5220", "Nb": "0.2627 0.5015 0.2846; 0.5017 0.7499 0.7788; 0.7572 0.5066 0.2773; 0.7629 0.4995 0.7712", "O": "0.1438 0.1136 0.1519; 0.1009 0.1303 0.4021; 0.1461 0.1151 0.6456; 0.1127 0.1208 0.8942; 0.0842 0.3501 0.1274; 0.1629 0.3769 0.3825; 0.0918 0.3628 0.6316; 0.1644 0.3642 0.8845; 0.1606 0.5994 0.1498; 0.1013 0.6255 0.3971; 0.1547 0.6171 0.6479; 0.1036 0.6166 0.9035; 0.1049 0.8504 0.1369; 0.1511 0.8769 0.3890; 0.0854 0.8622 0.6333; 0.1622 0.8599 0.8825; 0.3891 0.1269 0.1429; 0.3504 0.1247 0.4023; 0.3956 0.1325 0.6472; 0.3569 0.1255 0.8985; 0.3331 0.3927 0.1346; 0.4012 0.3950 0.3775; 0.3436 0.3816 0.6386; 0.4150 0.3858 0.8840; 0.4042 0.6321 0.1492; 0.3448 0.6352 0.3933; 0.4038 0.6419 0.6565; 0.3530 0.6297 0.8995; 0.3487 0.8832 0.1320; 0.4036 0.8812 0.3850; 0.3358 0.8929 0.6305; 0.4095 0.8786 0.8784; 0.6446 0.1072 0.1418; 0.6080 0.1276 0.4061; 0.6434 0.1033 0.6476; 0.6057 0.1354 0.8996; 0.5893 0.3548 0.1165; 0.6701 0.3794 0.3828; 0.6011 0.3505 0.6356; 0.6706 0.3850 0.8819; 0.6545 0.6019 0.1496; 0.6087 0.6319 0.3948; 0.6637 0.6110 0.6537; 0.5938 0.6320 0.8944; 0.5942 0.8614 0.1330; 0.6518 0.8773 0.3888; 0.5780 0.8427 0.6281; 0.6462 0.8794 0.8763; 0.8847 0.1422 0.1516; 0.8545 0.1253 0.4005; 0.8957 0.1426 0.6466; 0.8565 0.1325 0.8982; 0.8337 0.3940 0.1390; 0.9146 0.3870 0.3835; 0.8420 0.3961 0.6349; 0.9140 0.3802 0.8854; 0.9072 0.6260 0.1527; 0.8484 0.6233 0.3976; 0.9054 0.6418 0.6412; 0.8532 0.6153 0.8896; 0.8532 0.8836 0.1472; 0.9021 0.8751 0.3919; 0.8301 0.9014 0.6236; 0.9002 0.8741 0.8754"}}, "run_times": ["tighter r²SCAN+rVV10 relaxations of the phases in our DFT code, 15 runs (96 atoms): 75 to 271 s each on 8 vCPUs (AMD EPYC, Intel Xeon).", "one route's r²SCAN+rVV10 relaxations and elastic bands in our DFT code, with starts and steps from PET-MAD, 5 runs (96 atoms): 717 to 2,458 s each on 8 vCPUs (AMD EPYC, Intel Xeon).", "a search for paths with PET-MAD, and its r²SCAN+rVV10 saddles in our DFT code, 2 runs (96 atoms): 1,717 to 1,805 s each on 16 vCPUs (Intel Xeon).", "r²SCAN+rVV10 single points in our DFT code, with a search for lower electronic states and Bader charges (96 atoms): 4,154 s on 8 vCPUs (Intel Xeon).", "the phases, bands and saddle relaxed again in r²SCAN, in our DFT code, with steps from PET-MAD (96 atoms): 3,415 s on 8 vCPUs (Intel Xeon).", "tighter r²SCAN relaxations of the phases in our DFT code (96 atoms): 368 s on 8 vCPUs (Intel Xeon).", "r²SCAN single points in our DFT code, with a search for lower electronic states (96 atoms): 1,402 s on 8 vCPUs (Intel Xeon).", "the phases, bands and saddle relaxed again in PBEsol, in our DFT code, with steps from PET-MAD (96 atoms): 2,140 s on 8 vCPUs (Intel Xeon).", "tighter PBEsol relaxations of the phases in our DFT code (96 atoms): 290 s on 8 vCPUs (Intel Xeon).", "PBEsol single points in our DFT code, with a search for lower electronic states (96 atoms): 213 s on 8 vCPUs (AMD EPYC).", "the phases, bands and saddle relaxed again in LDA, in our DFT code, with steps from PET-MAD (96 atoms): 2,190 s on 8 vCPUs (Intel Xeon).", "tighter LDA relaxations of the phases in our DFT code (96 atoms): 251 s on 8 vCPUs (Intel Xeon).", "LDA single points in our DFT code, with a search for lower electronic states (96 atoms): 245 s on 8 vCPUs (Intel Xeon).", "HSE06 single points in our DFT code, with a search for lower electronic states (96 atoms): 8,616 s on 16 vCPUs (Intel Xeon).", "r²SCAN+rVV10 single points in our DFT code, with a search for lower electronic states and Berry phases (96 atoms): 1,467 s on 16 vCPUs (Intel Xeon).", "r²SCAN single points in our DFT code, with a search for lower electronic states and Berry phases (96 atoms): 2,364 s on 8 vCPUs (Intel Xeon).", "PBEsol single points in our DFT code, with a search for lower electronic states and Berry phases (96 atoms): 906 s on 8 vCPUs (Intel Xeon).", "LDA single points in our DFT code, with a search for lower electronic states and Berry phases (96 atoms): 965 s on 8 vCPUs (Intel Xeon).", "r²SCAN+rVV10 single points in our DFT code, with a search for lower electronic states, 3 runs (96 atoms): 106 to 337 s each on 16 vCPUs (AMD EPYC, Intel Xeon).", "HSE06 single points in our DFT code, with a search for lower electronic states (96 atoms): 102 s on one H100."]}